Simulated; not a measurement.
{"formula": "C6H4B2O4", "space_group": "Pbca", "property": "spin–orbit splittings at the band edges", "method": {"name": "r²SCAN with spin–orbit coupling", "program": "dft", "known_error": "In our tests on 11 semiconductors with no atom heavier than tellurium, r²SCAN's split-off energies were typically 5% under the measured ones (in Carrier and Wei, arXiv:cond-mat/0403409), while its gaps are usually too narrow, and its spin splittings have had only one test against measurement (Sakano et al., arXiv:1205.3005)."}, "notes": ["The bands, and so the gap, were made self-consistent with spin–orbit coupling, with no atom moved.", "The crystal has an inversion, which with time reversal keeps every level twofold, so no band's spins are split.", "Coordinates of k are in the reciprocal axes of the conventional cell.", "The remaining notes are on the crystal's structure and ground state.", "In a crystal of molecules, the gap in r²SCAN+rVV10 was typically 35 to 45% narrower than by G₀W₀ in our tests."], "values": {"r²SCAN_gap_without_the_coupling_eV": 4.01, "r²SCAN_gap_with_the_coupling_eV": 4.01, "valence_top_at": "near k = (0.42, 0, 0)", "conduction_bottom_at": "near k = (0.29, 0.42, 0)", "valence_spin_splitting_meV": 0, "valence_spin_splitting_coefficient_α_eV_Å": 0, "conduction_spin_splitting_meV": 0, "conduction_spin_splitting_coefficient_α_eV_Å": 0}, "structure": {"cell": {"a": 5.165, "b": 11.836, "c": 10.325}, "sites": [["C", "8c", 0.0384, 0.0768, 0.0946], ["C", "8c", 0.1653, 0.5883, 0.493], ["C", "8c", 0.2135, 0.5118, 0.5917], ["H", "8c", 0.1273, 0.0199, 0.6591], ["H", "8c", 0.2174, 0.6756, 0.819], ["B", "8c", 0.1684, 0.7346, 0.3623], ["O", "8c", 0.0354, 0.1669, 0.1785], ["O", "8c", 0.2017, 0.1861, 0.4657]], "relaxed_in": "r²SCAN+rVV10", "starting_structure": "a measured one from the Crystallography Open Database"}, "ground_state": {"method": "r²SCAN+rVV10", "program": "dft", "energy_above_hull_meV_per_atom": 430, "magnetic_order": "none"}, "notes_on_the_results": {"notes": ["Without the coupling, neither edge is a threefold level that lies clear of the other bands, so no split-off energy is given.", "The remaining notes are on the crystal's structure and ground state.", "Its volume ends 6% smaller than in the measured structure from which it began. The calculation leaves out thermal and zero-point expansion."]}, "run_times": {"this_property": ["r²SCAN single point (64 atoms, 16 k-points): 19 s on 4 vCPUs (Intel Xeon).", "r²SCAN single point (64 atoms, 72 k-points): 15 s on 16 vCPUs (AMD EPYC).", "r²SCAN single point with band energies, 2 runs (64 atoms, 16 k-points): 17 s (bands at 52 k-points) and 24 s (bands at 39 k-points) on 16 vCPUs.", "r²SCAN+SOC single point with band energies (64 atoms, 16 k-points, with a search for the band edges over many further k-points): 34 s on 16 vCPUs (AMD EPYC).", "Together these used 25 vCPU-minutes."]}}